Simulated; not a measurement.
{"formula": "Na2MgFeF7", "space_group": "Imma", "property": "effective masses", "method": {"name": "r²SCAN+U without spin–orbit coupling or phonons, as the bare bands' conductivity masses, averaged over each edge's carriers at 300 K", "program": "The DFT code and BoltzTraP2 26.3.1"}, "notes": ["A carrier's mass is the harmonic mean over directions.", "The distance to the next band is the least at one k-point, among the states within 0.1 eV of the edge.", "The moments are held in their order, which a real crystal may have lost at 300 K. Another order, even of nearly the same energy, can halve or double a heavy mass.", "Values are capped at 50 mₑ. A heavier mass is only rough, and the interpolation's noise can make it far too light.", "These masses can depend strongly on the U, and with the same U two codes differed by a quarter in one of our tests. Real carriers in such a crystal may hop as small polarons, which are left out.", "Coordinates of k are in the reciprocal axes of the conventional cell.", "The remaining notes are on the crystal's structure and ground state.", "In our tests on five chlorides and bromides, the gap in r²SCAN with a U was up to 1.5 eV too narrow. We have tested no fluoride, whose gap may be several eV too narrow.", "r²SCAN+U can choose the wrong magnetic order, or give one to a crystal that really has none."], "caution": "Some of these results are doubtful; see the notes after them.", "structure": {"cell": {"a": 7.18, "b": 10.248, "c": 7.431}, "sites": [["Na", "4a", 0, 0, 0], ["Na", "4c", 0.25, 0.25, 0.25], ["Mg", "4d", 0.25, 0.25, 0.75], ["Fe", "4b", 0, 0, 0.5], ["F", "4e", 0, 0.25, 0.8414], ["F", "8h", 0, 0.0927, 0.2687], ["F", "16j", 0.2, 0.1165, 0.5654]], "relaxed_in": "r²SCAN+U (U = 2.5 eV on Fe)", "starting_structure": "a calculated one from the Materials Project"}, "values": {"electron_mass_mₑ": "over 50", "electron_masses_by_direction_mₑ": {"along a": "over 50", "along b": "over 50", "along c": "over 50"}, "electron_density_of_states_mass_mₑ": 38, "effective_density_of_conduction_states_at_300_K_per_cm3": 5.9e+21, "conduction_bottom_at": "Γ", "distance_to_the_next_conduction_band_of_its_spin_eV": 0.08, "hole_mass_mₑ": "over 50", "hole_masses_by_direction_mₑ": {"along a": 50, "along b": "over 50", "along c": "over 50"}, "hole_density_of_states_mass_mₑ": 37, "effective_density_of_valence_states_at_300_K_per_cm3": 5.6e+21, "valence_top_at": "near k = (0.46, 0.5, 0.5)", "distance_to_the_next_valence_band_of_its_spin_eV": 0.0}, "ground_state": {"method": "r²SCAN+U", "program": "dft", "energy_above_hull_meV_per_atom": 2, "magnetic_order": "antiferromagnetic"}, "notes_on_the_results": {"notes": ["The conduction band comes within 0.02 eV of its bottom at the zone-boundary point k = (0.5, 0.5, 0) too.", "Electrons, whose edge lies at Γ: 1800 mₑ along a, 2000 along b and 3000 along c, with a harmonic mean of 2200. Their band comes within 0.02 eV of that edge at the zone-boundary point k = (0.5, 0.5, 0), where the gap counts as direct. Their density-of-states mass, with all bands and valleys, is 38.3 mₑ. At the edge's own wavevector, the next band of its spin lies 0.09 eV higher. Among the states within 0.1 eV of the edge, that vertical distance falls to about 0.08 eV.", "The valence band comes within 0.02 eV of its top at the zone-boundary point k = (0.5, 0.5, 0) too.", "Holes, whose edge lies at a point near k = (0.46, 0.5, 0.5): 49.7 mₑ along a, 160 along b and 190 along c, with a harmonic mean of 94. Their band comes within 0.02 eV of that edge at the zone-boundary point k = (0.5, 0.5, 0), where the gap counts as direct. Their density-of-states mass, with all bands and valleys, is 37.0 mₑ. At the edge's own wavevector, the next band of its spin lies 0.03 eV lower. Among the states within 0.1 eV of the edge, that vertical distance falls to zero.", "The interpolation failed our checks on a uniform k-mesh of 192 points, so these masses are from one of 512, with any finer points near the band edges.", "A check of the slopes at some points suggests that the interpolation makes the holes about 12% too heavy."], "on_the_method": {"known_error": "We have no test on magnets or on bands as narrow as its electrons' and holes', whose masses depend strongly on the functional and the U, and whose real carriers often hop as small polarons."}}, "run_times": {"this_property": ["r²SCAN+U single point with band energies, 10 runs (22 atoms, 144 k-points, spin-polarised): from 13 s (bands at 1 k-point) to 92 s (bands at 320 k-points) on 16 vCPUs, summing to 8.1 min.", "BoltzTraP2, band interpolation and Boltzmann transport, 2 runs (22 atoms, 10 bands): 5 s (57 irreducible k-points) and 6 s (273 irreducible k-points) on 4 vCPUs (Intel Xeon).", "Together these used 2.2 vCPU-hours."]}}